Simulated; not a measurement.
{"formula": "Ba2MgSbO6", "space_group": "R-3m", "property": "orbital make-up of the electronic states", "method": {"name": "r²SCAN, with Löwdin's projections of the states", "program": "our DFT code", "known_error": "In our tests on 61 crystals, our DFT code and VASP agreed within 0.05 eV on a centre and 1 point on a share nine times in ten, but another choice of orbitals often changes a share by 10 to 60% of itself, and typically moves a centre by 0.1 eV, or by 0.3 for an early metal's d and 0.7 for a metal's p."}, "notes": ["Our DFT code projects the states on free atoms' orbitals, made orthogonal by Löwdin's method, and our own script averages over energy, so counts and shares are approximate.", "A shell's centre is the mean energy of the middle 80% of its filled states, over all its element's atoms, and its marks are the means around their 10% and 90% points. Its count includes its share of the bonds, so a formally empty shell has one too.", "What a shell has below the lowest energy that is counted, as in the 2s bands of N, O and F, is left out, so its count can be short.", "Energies are from the Fermi level, and states are counted down to −12 eV, or −17 for Ba 5p and Sb 5s. A shell may have gaps between its marks, so its centre is a mean and needn't be a level. Weight in a distant band can pull a mark far out, and the centre too.", "Densities of states are of both spins, and are converged to about 5%, except beside narrow peaks and in dips. Those at the Fermi level are averaged over about 0.1 eV, so beside a steep edge they take in its tail.", "The rest of the states lies in shells that aren't named, such as most elements' outer s, or in no orbital, as between the atoms. Most metals' empty p shells aren't projected on, so their neighbours' counts and shares take in part of that weight.", "The empty d shell of Ba is projected on for the shares, and not for the counts.", "The d shell of Ba is wide enough to take in part of the neighbours' states, so its weight at the Fermi level can be too high.", "These states are calculated without spin–orbit coupling, which would split Ba 5p and Sb 5p.", "The remaining notes are on the crystal's structure and ground state.", "r²SCAN can give a metal moments that are too large, or that the real one lacks, and can choose the wrong order."], "caution": "The crystal's structure or ground state is in some doubt; see the notes after the results.", "values": {"filled_shells": {"Ba 5p": {"electrons_per_atom": 5.9, "centre_eV": -10.43, "lower_mark_eV": -10.9, "upper_mark_eV": -9.6}, "Sb 5s": {"electrons_per_atom": 0.6, "centre_eV": -7.18, "lower_mark_eV": -7.5, "upper_mark_eV": -7.0}, "Sb 5p": {"electrons_per_atom": 1.0, "centre_eV": -3.94, "lower_mark_eV": -4.8, "upper_mark_eV": -3.1}, "O 2p": {"electrons_per_atom": 5.2, "centre_eV": -1.69, "lower_mark_eV": -4.4, "upper_mark_eV": -0.4}}, "states_at_the_fermi_level_per_eV_per_atom": 0.44, "mean_states_per_eV_per_atom_in_ranges_from_the_fermi_level": {"−1.5 to 0 eV": 1.13, "−0.3 to 0 eV": 0.61, "0 to 0.3 eV": 0.33, "0 to 1.5 eV": 0.066}, "shares_at_the_fermi_level_percent": {"O 2p": 96, "Ba 5d": 2, "the rest": 2}, "states_at_the_fermi_level_per_eV_per_atom_of_its_element": {"Ba 5d": 0.041, "Sb 5s": 0.0, "Sb 5p": 0.007, "O 2p": 0.71}}, "structure": {"cell": {"a": 5.826, "c": 29.387}, "sites": [["Ba", "6c", 0, 0, 0.1283], ["Ba", "6c", 0, 0, 0.288], ["Mg", "3a", 0, 0, 0], ["Mg", "3b", 0, 0, 0.5], ["Sb", "6c", 0, 0, 0.4093], ["O", "18h", 0.153, 0.847, 0.4539], ["O", "18h", 0.1642, 0.8358, 0.6258]], "relaxed_in": "r²SCAN", "starting_structure": "a calculated one from the Alexandria database"}, "ground_state": {"method": "r²SCAN", "program": "our DFT code", "energy_above_hull_meV_per_atom": 108, "magnetic_order": "ferromagnetic", "kind_of_order_is_decided_in_this_method": false}, "notes_on_the_results": {"notes": ["Within 1.5 eV of the Fermi level the density of states, per eV and atom and averaged over about 0.1 eV, is highest (1.51) at −0.95 eV. It stays above half of that from −2.03 to −0.23 eV, which reaches beyond those 1.5 eV. Within 1.5 eV of the Fermi level it is lowest (0.000) at the upper end of that range.", "The remaining notes are on the crystal's structure and ground state.", "The magnetic order is undecided, since the lowest states are too close to rank with confidence.", "The crystal's carriers and moments are those of holes in its anions' p bands. A functional without exact exchange spreads such holes too far, and so can a hybrid on the same symmetric structure. A real crystal would probably trap them, on single anions or in bonds between two, and not be a magnetic metal."]}, "run_times": {"this_property": ["Our DFT code, r²SCAN single point with density of states, 2 runs (20 atoms, 7×7×7 k-mesh, 13×13×13 k-mesh for the density of states, spin-polarised): 2.1 to 4.8 min each on 16 vCPUs (Intel Xeon).", "Of these, the runs added for the analysis of the shells (methods run: r²SCAN) used 77 vCPU-minutes.", "Of these, the runs added for the analysis of the Fermi level (methods run: r²SCAN) used 34 vCPU-minutes.", "A calculation may also rest on runs that weren't added for it."]}}